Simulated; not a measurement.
{"formula": "Y3RuZn", "space_group": "Fmmm", "property": "relaxed structure and formation energy", "method": {"name": "r²SCAN", "program": "dft", "known_error": "On alloys and other crystals with few anions or none in our tests, it missed measured formation enthalpies by 0.05 eV per atom and volumes by 1.5% on average. Its competing phases and elements may have used any of our builds. Put on one zero, their energies agreed within 0.13 meV per atom in nine of ten, but about one magnetic run in fifty ended in another state."}, "notes": ["A learned potential took the relaxation's first steps, and DFT finished it. No distortion of lower symmetry was looked for, except any that an order of spins or orbitals brings, so the crystal may be unstable against one.", "The hull is built from a list of measured and predicted phases of these elements, in the same method. Most of those were relaxed by a learned potential and then loosely by DFT, which in a few left the potential's cell as it was.", "In our tests the cohesive energies of 22 transition metals missed by 0.4 eV per atom on average, and a compound carries its elements' errors in proportion.", "The states at the Fermi level are averaged over about 0.1 eV.", "A label such as Y1 counts that element's sites, in the structure's order.", "The formation energy is relative to hcp Y (ferromagnetic in r²SCAN, unlike the real metal; the moments lower that metal by about 40 meV per Y atom), hcp Ru and hcp Zn.", "Our list of phases has no other structure of this formula, so none was compared."], "structure": {"cell": {"a": 6.388, "b": 9.487, "c": 15.711}, "sites": [["Y", "8i", 0, 0, 0.1964], ["Y", "16m", 0, 0.1863, 0.3946], ["Ru", "8f", 0.25, 0.25, 0.25], ["Zn", "8g", 0.1906, 0, 0]], "relaxed_in": "r²SCAN", "before_relaxation": {"source": "a calculated one from the Alexandria database", "space_group": "Fmmm", "cell": {"a": 6.388, "b": 9.591, "c": 15.824}, "sites": [["Y", "8i", 0, 0, 0.1957], ["Y", "16m", 0, 0.184, 0.3935], ["Ru", "8f", 0.25, 0.25, 0.25], ["Zn", "8g", 0.1938, 0, 0]]}}, "values": {"formation_energy_eV_per_atom": -0.335, "energy_above_hull_meV_per_atom": 31, "cohesive_energy_eV_per_atom": 4.36, "band_gap_eV": 0.0, "states_at_fermi_level_per_eV_per_atom": 0.75, "unenhanced_sommerfeld_coefficient_mJ_per_K2_per_mol_of_atoms": 1.76, "density_g_per_cm3": 6.04, "volume_Å3_per_atom": 23.8, "magnetic_order": "none", "dimensions_of_bonding": 3, "is_polar": false, "nearest_neighbours_Å": {"Zn–Zn": 2.44, "Y–Ru": 2.84}, "neighbours": {"Y1": "4 Ru at 2.98 Å, 6 Y (2 at 3.30, 2 at 3.58 and 2 at 3.61 Å) and 2 Zn at 3.32 Å", "Y2": "2 Ru at 2.84 Å (68° apart), 4 Zn (2 at 3.13 and 2 at 3.62 Å) and 6 Y at 3.30 to 3.58 Å", "Ru": "8 Y (4 at 2.84 and 4 at 2.98 Å) and 2 Ru at 3.19 Å", "Zn": "1 Zn at 2.44 Å and 10 Y (4 at 3.13, 2 at 3.32 and 4 at 3.62 Å)"}, "lowest_mixture_of_other_formulas": [{"formula": "Y5Ru2", "space_group": "C2/c", "share_of_atoms": 0.467, "formation_energy_eV_per_atom": -0.323, "structure_is_from": "the Materials Project"}, {"formula": "Y6RuZn5", "space_group": "Cmmm", "share_of_atoms": 0.267, "formation_energy_eV_per_atom": -0.405, "structure_is_from": "Alexandria"}, {"formula": "Y3RuZn2", "space_group": "Cmmm", "share_of_atoms": 0.267, "formation_energy_eV_per_atom": -0.401, "structure_is_by_analogy": true}], "energy_above_that_mixture_meV_per_atom": 31}, "notes_on_the_results": {"notes": ["No lower state came from starting with parallel or opposed spins."]}, "run_times": {"relaxation_and_ground_state": ["The learned potential PET-MAD, first guess at the structure, which DFT may not use (10 atoms): 15 s on 4 vCPUs (AMD EPYC).", "r²SCAN single point, 9 runs (10 atoms): from 11 s (144 k-points, light settings) to 42 s (144 k-points, spin-polarised, light settings) on 4 vCPUs (AMD EPYC), summing to 3.9 min.", "r²SCAN single point, 3 runs (spin-polarised, light settings): from 12 s (10 atoms, 144 k-points) to 16 s (20 atoms, 72 k-points) on 16 vCPUs (AMD EPYC), summing to 41 s.", "r²SCAN relaxation (10 atoms, 189 k-points, 5 steps): 10 s on 16 vCPUs (AMD EPYC).", "r²SCAN single point with band energies (10 atoms, 192 k-points, bands at 183 k-points): 11 s on 16 vCPUs (AMD EPYC).", "Together these used 33 vCPU-minutes."]}}